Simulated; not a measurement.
{"formula": "Rb2UBr6", "space_group": "Fm-3m", "property": "orbital make-up of the electronic states", "method": {"name": "r²SCAN+U (U = 1 eV on uranium), with Löwdin's projections of the states", "program": "dft", "known_error": "We haven't tested it with a U on an f shell, and without a U another choice of orbitals often changes a share by 10 to 60% of itself, and typically moves a centre by 0.1 eV, or by 0.3 for an early metal's d and 0.7 for a metal's p."}, "notes": ["The DFT code projects the states on free atoms' orbitals, made orthogonal by Löwdin's method, and our own script averages over energy, so counts and shares are approximate.", "A shell's centre is the mean energy of the middle 80% of its filled states, over all its element's atoms, and its marks are the means around their 10% and 90% points. Its count includes its share of the bonds, so a formally empty shell has one too.", "Energies are from the valence-band top, and states are counted down to −12 eV, or −17 for Rb 4p, U 6d and Br 4p. A shell may have gaps between its marks, so its centre is a mean and needn't be a level. Weight in a distant band can pull a mark far out, and the centre too.", "The U lowers the filled states of the shell that it acts on and raises the empty ones, so these figures depend on its size.", "In reality the 5f states of U are much changed by spin–orbit coupling and by correlation, which are left out, so their figures are only a rough guide.", "The shares of the highest filled and the lowest empty state are means over any states that are degenerate with them. Those within 0.3 eV can differ, since a flatter band nearby can outweigh that state.", "The rest of the states lies in shells that aren't named, such as most elements' outer s, or in no orbital, as between the atoms. Most metals' empty p shells aren't projected on, so their neighbours' counts and shares take in part of that weight.", "The d shell of U is wide enough to take in part of the neighbours' states, so its weight in the filled states can be too high.", "These states are calculated without spin–orbit coupling, which would split Br 4p and Rb 4p.", "The remaining notes are on the crystal's structure and ground state.", "A real form can lie above another if it is made at high pressure or temperature. DFT can also misrank two forms, as r²SCAN puts rutile above anatase, and hcp Co above bcc.", "The ground state's moments on uranium are the spins alone, without the orbital moments that spin–orbit coupling brings. The real moments on uranium, and their order, may be quite different, or they may vanish.", "In our tests on UO₂, CeO₂ and CeF₃, the gap in r²SCAN+U was about 1 to 3 eV too narrow (against the measured gaps in Chen and Kaltsoyannis, J. Phys. Chem. C 126, 11426, 2022; Lukens et al., Chemical Science, 2023; and Itoh et al., Journal of Luminescence, 2009).", "With spin–orbit coupling a gap in r²SCAN+U is usually too narrow, so it needn't be nearer the real one than the gap without.", "r²SCAN+U can choose the wrong magnetic order, or give one to a crystal that really has none.", "With a U, an order of the f orbitals can distort a crystal far more than it really does."], "caution": "The crystal's structure or ground state is in some doubt; see the notes after the results.", "structure": {"cell": {"a": 11.044}, "sites": [["Rb", "8c", 0.25, 0.25, 0.25], ["U", "4a", 0, 0, 0], ["Br", "24e", 0.2517, 0, 0]], "relaxed_in": "r²SCAN+U (U = 1 eV on uranium)", "starting_structure": "a calculated one from the Materials Project"}, "values": {"filled_shells": {"Rb 4p": {"electrons_per_atom": 6.0, "centre_eV": -10.4, "lower_mark_eV": -10.4, "upper_mark_eV": -10.4}, "U 6d": {"electrons_per_atom": 2.3, "centre_eV": null, "lower_mark_eV": null, "upper_mark_eV": -2.2}, "U 5f": {"electrons_per_atom": 2.8, "centre_eV": -0.76, "lower_mark_eV": -2.0, "upper_mark_eV": -0.1}, "Br 4p": {"electrons_per_atom": 5.4, "centre_eV": -2.03, "lower_mark_eV": -3.0, "upper_mark_eV": -1.2}}, "shares_within_0.3_eV_of_the_valence_band_top_percent": {"U 5f": 79, "Br 4p": 20, "the rest": 1}, "shares_within_0.3_eV_of_the_conduction_band_bottom_percent": {"U 5f": 84, "Br 4p": 14, "the rest": 2}, "shares_of_the_highest_filled_state_percent": {"U 5f": 71, "Br 4p": 28}, "shares_of_the_lowest_empty_state_percent": {"U 5f": 88, "Br 4p": 10, "the rest": 2}, "other_spins_edge_below_the_valence_band_top_eV": 0.9, "other_spins_edge_above_the_conduction_band_bottom_eV": 1.01, "top_and_bottom_have_opposite_spins": false}, "ground_state": {"method": "r²SCAN+U", "program": "dft", "energy_above_hull_meV_per_atom": 11, "magnetic_order": "ferromagnetic", "kind_of_order_is_decided_in_this_method": false}, "notes_on_the_results": {"notes": ["Part of U 6d lies far down, among the s bands, which pull its lower mark down to −14.3 eV, and can pull its centre too, which comes out at −4.35 eV, so neither is given as a value.", "The highest energy at which Rb 4p holds most of the states is −10.34 eV, and the next band begins 6.55 eV above that.", "The remaining notes are on the crystal's structure and ground state.", "The crystal's relaxation began in space group I4/mmm with 9 atoms in the primitive cell, and ended within 0.03 Å of the higher symmetry of space group Fm-3m.", "The crystal lies 11 meV per atom above another structure of this formula, one from Alexandria in space group P2_1/c.", "The magnetic order is undecided, since the lowest states are too close to rank with confidence. The spins lie 7.8 Å or more apart and hardly couple, so they would be paramagnetic at all but the lowest temperatures.", "The gap depends on the order: in r²SCAN+U and on the same k-points, another state, with opposed spins and no net moment, has a gap that is 0.11 eV wider.", "An order of the f orbitals strains the crystal by up to 0.5% and shifts atoms by up to 0.03 Å, which is averaged out in the structure that is given.", "The electrons with a U may settle in several states, and this is the lowest that a search found in this cell."]}, "run_times": {"this_property": ["r²SCAN+U single point with density of states (9 atoms, 5×5×5 k-mesh, 10×10×10 k-mesh for the density of states, spin-polarised): 76 s on 16 vCPUs (AMD EPYC)."]}}